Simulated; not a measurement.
{"formula": "Ba4Pt2Au", "space_group": "I-42d", "property": "plasma frequency and Fermi velocity", "method": {"name": "r²SCAN", "program": "The DFT code and BoltzTraP2 26.3.1", "known_error": "In our tests on 28 metals, its plasma frequencies missed the measured ones by 13% in the median and were mostly too high, most of all in the magnets Fe and FeSn, at 1.7 and 2.6 times the measured."}, "notes": ["BoltzTraP2 interpolated the bands from 349 irreducible k-points. The sums over the Fermi surface are at 300 K, without spin–orbit coupling. The plasma frequency is Drude's, unscreened. All electrons are taken to have one mean free path λ, which isn't calculated. Correlations that make electrons heavier are left out."], "structure": {"cell": {"a": 9.82, "c": 9.738}, "sites": [["Ba", "16e", 0.0667, 0.1818, 0.3181], ["Pt", "8d", 0.3702, 0.25, 0.125], ["Au", "4a", 0, 0, 0]], "relaxed_in": "r²SCAN", "starting_structure": "a calculated one from the Alexandria database"}, "values": {"plasma_frequency_eV": 2.57, "rms_fermi_velocity_1e5_m_per_s": 4.09, "resistivity_times_mean_free_path_1e-16_ohm_m2": 33.6, "lowest_plasma_frequency_eV": 2.51, "highest_plasma_frequency_eV": 2.59, "resistivity_times_mean_free_path_along_best_axis_1e-16_ohm_m2": 32.8, "resistivity_times_mean_free_path_along_worst_axis_1e-16_ohm_m2": 35.3}, "ground_state": {"method": "r²SCAN", "program": "dft", "energy_above_hull_meV_per_atom": 11, "magnetic_order": "none"}, "notes_on_the_results": {"notes": ["The plasma frequency is 2.59 eV in the ab plane and 2.51 along c, with a root mean square of 2.57. On their own k-mesh, these sums have 0.50 states per eV and atom at the Fermi level.", "The resistivity times λ is 32.8 × 10⁻¹⁶ Ω m² in the ab plane and 35.3 along c, with a harmonic mean of 33.6."]}, "run_times": {"this_property": ["r²SCAN single point with band energies, 7 runs (14 atoms, 5×5×5 k-mesh): from 17 s (bands at 27 k-points) to 76 s (bands at 320 k-points) on 16 vCPUs (AMD EPYC), summing to 5.7 min.", "BoltzTraP2, band interpolation and Boltzmann transport, 4 runs (14 atoms, 6 bands): from 2 s (27 irreducible k-points) to 4 s (349 irreducible k-points) on 4 vCPUs (AMD EPYC), summing to 11 s.", "Together these used 92 vCPU-minutes."]}}